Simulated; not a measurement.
{"title": "NH₃(g) + CH₃* → NH₂* + CH₄(g), at a surface Ga atom on GaN(11-20)", "sort": "exchange with a surface group", "process": "epitaxy on GaN from the vapour, or its doping, pretreatment or contamination", "equation": "NH₃(g) + CH₃* → NH₂* + CH₄(g)", "surface": "GaN(11-20): the unreconstructed a-plane. It is clean but for the reacting site. The site is two bonded surface atoms (Ga and N), of which the first bears CH₃ and the second H. The step takes place at the first of those two atoms. In the equation, * marks a group on the surface.", "molecules": ["ammonia"], "series": [{"series": "exchange with a surface group, as the face changes (reaction: NH₃(g) + CH₃* → NH₂* + CH₄(g); crystal: GaN; cover of the other sites: none; other atom's group: H; at a surface Ga atom)", "what_changes": "the face", "here": "(11-20)"}, {"series": "exchange with a surface group, as the reaction changes (crystal: GaN; face: (11-20); cover of the other sites: none; other atom's group: H; at a surface Ga atom)", "what_changes": "the reaction", "here": "NH₃(g) + CH₃* → NH₂* + CH₄(g)"}, {"series": "exchange with a surface group, as the crystal changes (reaction: NH₃(g) + CH₃* → NH₂* + CH₄(g); face: (11-20); cover of the other sites: none; other atom's group: H)", "what_changes": "the crystal", "here": "GaN, at a surface Ga atom"}], "method": {"slab": "The slab has 5 atomic layers, and was built at the bulk's r²SCAN+rVV10 lattice constants. Its lowest layer is held, as is the underside's ending of H. The top's reconstruction and cover were chosen, and weren't tested against others. For this record DFT relaxed all but the 32 held atoms of the slab's 101 (Ga₄₀CH₂₀N₄₀), in a periodic cell of 11.01 by 10.35 Å at 90° (1.14 nm²) that is 22.5 Å high.", "dft": "Plane-wave PAW DFT in our DFT code, with a cutoff of 510 eV (around which the plane waves fade out), a 2×2 mesh of k-points shifted from Γ by 0.5 and 0.5 of a step, Gaussian smearing of 0.02 eV and a dipole correction. Each gas is one molecule in a box, at the same cutoff. Structures were converged on r²SCAN+rVV10's own forces, to 0.03 eV/Å unless a doubt says otherwise, by our optimiser, in which a learned potential only chooses the next point. Each energy is then a single point with a search for lower electronic states, magnetic ones included. The values in HSE06-D3(BJ), rev-vdW-DF2, RPBE and ωB97M-V are such single points on r²SCAN+rVV10's structures, and not those methods' own minima or saddles. RPBE has no dispersion term, so can put a state that dispersion binds, as it does a large adsorbed molecule, far too high.", "search": "Paths were searched with the potential PET-MAD (PET-MAD-S 1.6, learned from r²SCAN without spin), with D3(BJ) added. From 1 choice of reacting atoms it relaxed 105 poses with the bonds half made, tried to climb from 11 of them to saddles, and drove the bonds from 10 other starts, and found 21 paths, repeats included. 3 of the lowest paths were then tried in DFT. The record gives one that runs downhill from the gas if there is one, and otherwise the lowest, preferring those without side reactions. Each saddle has a negative curvature in DFT, and was followed down on both sides. A lower path, or another reaction altogether, may exist. Any barrier between the gas and the path's start wasn't searched for in DFT.", "zero_point_terms": "They are harmonic, from the vibrations of 13 atoms at and around the reacting bonds, with all the others held. Each is for r²SCAN+rVV10's own states, and needn't suit a method whose value is between others.", "warnings": "The optimiser's points go through the program's interface for dynamics, which can warn of a trajectory's energy whenever the search jumps to an unrelated structure. A real change of electronic state at a given structure shows against its single point, and is then listed as a doubt."}, "known_errors": ["This sort of step hasn't been checked against measurements. Where 17 of our saddles' energies from the gas were set against experiments, mostly for small molecules on silicon and metals, r²SCAN+rVV10 was off by 0.38 eV on average (70% of their mean size), and too low in 16. On the same structures the error was 0.30 eV (55%) in rev-vdW-DF2, 0.28 eV (51%) in RPBE.", "In 94 random steps of this kind, a second search with two to four times the tries found a path more than 0.1 eV lower, or one with no barrier, in 6, where barriers averaged 1.0 eV. Six slower ones hadn't ended, and neither search can find a mechanism that wasn't among its routes.", "On our structures, mostly of non-metals, VASP's single points repeated 133 of r²SCAN+rVV10's barriers to 0.008 eV on average (1% of their mean size), and 159 reaction energies to 0.012 eV (1%). A finer k-mesh moved such values by under 0.01 eV on average (under 1%), and by 0.17 eV at most.", "Energies are electronic ones, extrapolated to no smearing, with no zero-point, thermal or entropy terms and no spin–orbit coupling. They hold for this slab and coverage, and the slab's size wasn't varied for this case."], "doubts": ["Some of these results are doubtful; see the notes after them."], "reacting_bonds": {"site_and_mechanism": "the molecule's H atom bonds to the surface group's C atom, and the rest of the molecule stays on the surface", "bonds_to_form": ["H103–C98"], "bonds_to_break": ["N102–H103", "Ga10–C98"], "pairs_that_the_search_drew_together": ["N102–Ga10"]}, "outcome": "One saddle was found on the path. After that the atoms had to be dragged into the product's bonding, and fell out of it when they were let go, so the path's end is no minimum. The path's end lies 0.10 eV above the saddle, so the whole step needs more than its barrier. The path's largest rise is from the path's start to the products apart.", "values": [{"quantity": "barrier, for a part of the step", "definition": "The energy of the saddle less that of the path's start.", "eV": {"r²SCAN+rVV10": 1.79, "HSE06-D3(BJ)": 1.87, "rev-vdW-DF2": 1.72, "RPBE": 1.75, "ωB97M-V": 1.96}, "agreement": "The slab's 4 methods with dispersion span 0.24 eV, or 13% of r²SCAN+rVV10's value.", "zero_point_term_to_add_eV": {"r²SCAN+rVV10": -0.17}}, {"quantity": "saddle's energy from the gas, for a part of the step", "definition": "The energy of the saddle less that of the reactants apart. It's negative where the saddle lies below the gas's level.", "eV": {"r²SCAN+rVV10": -0.03, "HSE06-D3(BJ)": 0.09, "rev-vdW-DF2": 0.1, "RPBE": 0.72, "ωB97M-V": 0.17}, "agreement": "The slab's 4 methods with dispersion lie on both sides of zero, and span 0.20 eV.", "zero_point_term_to_add_eV": {"r²SCAN+rVV10": -0.03}}, {"quantity": "largest rise", "definition": "Each method's own largest rise from one state to a later one, between the reactants and the products, among the states that it calculated. In r²SCAN+rVV10 it's from the path's start to the products apart.", "eV": {"r²SCAN+rVV10": 2.01, "HSE06-D3(BJ)": 2.09, "rev-vdW-DF2": 1.81, "RPBE": 1.75, "ωB97M-V": 2.06}, "agreement": "The slab's 4 methods with dispersion span 0.28 eV, or 14% of r²SCAN+rVV10's value.", "zero_point_term_to_add_eV": {"r²SCAN+rVV10": -0.15}}, {"quantity": "adsorption energy", "definition": "The energy of the path's start less that of the reactants apart. It's negative where the gas binds, before it reacts. Only places near the reacting sites were searched.", "eV": {"r²SCAN+rVV10": -1.82, "HSE06-D3(BJ)": -1.78, "rev-vdW-DF2": -1.62, "RPBE": -1.03, "ωB97M-V": -1.79}, "agreement": "The slab's 4 methods with dispersion agree on the sign, and span 0.20 eV, or 11% of r²SCAN+rVV10's value. RPBE, without dispersion, has the same sign as r²SCAN+rVV10.", "zero_point_term_to_add_eV": {"r²SCAN+rVV10": 0.14}}, {"quantity": "reaction energy", "definition": "The energy of the products apart less that of the reactants apart. It's negative where the step releases energy. The surface after was relaxed from this path's end, and may not be in its lowest form.", "eV": {"r²SCAN+rVV10": 0.19, "HSE06-D3(BJ)": 0.31, "rev-vdW-DF2": 0.18, "RPBE": 0.23, "ωB97M-V": 0.27}, "agreement": "The slab's 4 methods with dispersion agree on the sign, and span 0.13 eV, or 68% of r²SCAN+rVV10's value. RPBE, without dispersion, has the same sign as r²SCAN+rVV10.", "zero_point_term_to_add_eV": {"r²SCAN+rVV10": -0.01}}, {"quantity": "reaction energy to the lowest product found", "definition": "The same equation's energy, to the lowest product of a separate search over sites and conformers, which a learned potential proposed and DFT relaxed. No path to that product was calculated. This case's series take this value. In it Ga5 is bonded to N102, N4, N7 and N19; Ga10 is bonded to N12, N24 and N7; N102 is bonded to H104, H105 and Ga5.", "eV": {"r²SCAN+rVV10": -0.62, "HSE06-D3(BJ)": -0.57, "rev-vdW-DF2": -0.57, "RPBE": -0.54, "ωB97M-V": -0.58}, "agreement": "The slab's 4 methods with dispersion agree on the sign, and span 0.05 eV, or 8% of r²SCAN+rVV10's value. RPBE, without dispersion, has the same sign as r²SCAN+rVV10."}], "notes": ["Where two minima follow each other on the path, the saddle between them wasn't located. They can differ in conformation or in bonding.", "No rate is given, since the barrier or the vibrations that were calculated don't support one."], "states": {"about": "All of these are r²SCAN+rVV10's, unless a key names another method. An atom's number is its place in the cell, and a bonded neighbour is any atom within about 1.3 times the sum of the covalent radii, which at a saddle can be a mere contact. Energies count from the surface before the step, with any arriving gas far away. An imaginary wavenumber is from DFT's curvature along a direction that the optimiser's model gave, so its size is a lower limit. Stiff vibrations are the harmonic ones above 1300 cm⁻¹, of the atoms around the reacting bonds alone. A slab's gap and edges are those of the whole thin slab at its k-points, surface states and underside included, so they aren't the material's own. Those points omit Γ, so they can overstate even the slab's gap, and serve only to compare states. Where a molecule has no bound empty level, its LUMO is a state of its box. The dipole is the whole cell's, and is positive where its positive end is on top.", "in_order": [{"state": "the surface before the step", "is": "a minimum", "lengths_Å": {"Ga10–C98": 1.95}, "stiff_vibrations_per_cm": [1444, 1469, 3029, 3106, 3130, 3462], "bonded_neighbours_Å": {"Ga10": "N12 1.89, N24 2.01, N7 2.07, C98 1.95", "C98": "H101 1.09, H99 1.09, H100 1.09, Ga10 1.95"}, "bader_charges_e": {"Ga10": 1.56, "C98": -0.41}, "gap_eV": {"r²SCAN+rVV10": 2.65, "HSE06-D3(BJ)": 3.51}, "band_edges_from_the_vacuum_eV": {"r²SCAN+rVV10": {"highest_filled": -5.63, "lowest_empty": -2.98}, "HSE06-D3(BJ)": {"highest_filled": -6.1, "lowest_empty": -2.6}}, "dipole_e_Å": 0.12}, {"state": "the arriving gas", "is": "a molecule of NH₃", "lengths_Å": {"N102–H103": 1.01}, "stiff_vibrations_per_cm": [1670, 1671, 3473, 3592, 3595], "bonded_neighbours_Å": {"N102": "H103 1.01, H104 1.01, H105 1.01", "H103": "N102 1.01"}, "bader_charges_e": {"N102": -1.05, "H103": 0.35}, "homo_lumo_gap_eV": {"r²SCAN+rVV10": 6.23, "HSE06-D3(BJ)": 6.76}}, {"state": "the path's start", "is": "a minimum", "energy_eV": -1.82, "lengths_Å": {"H103–C98": 2.69, "N102–H103": 1.02, "Ga10–C98": 1.97, "N102–Ga10": 3.45}, "bonded_neighbours_Å": {"Ga10": "N12 1.91, N24 1.99, N7 2.04, C98 1.97", "C98": "H100 1.09, H101 1.09, H99 1.09, Ga10 1.97", "N102": "H105 1.01, H103 1.02, H104 1.04, Ga14 2.01", "H103": "N102 1.02"}, "bader_charges_e": {"Ga10": 1.56, "C98": -0.4, "N102": -1.2, "H103": 0.44, "sum over the atoms from the gas": 0.11}, "gap_eV": {"r²SCAN+rVV10": 2.93, "HSE06-D3(BJ)": 3.78}, "dipole_e_Å": 0.51, "other_bonds_since_the_reactants": "Ga14–N102 formed"}, {"state": "the saddle", "is": "a saddle", "energy_eV": -0.03, "lengths_Å": {"H103–C98": 1.27, "N102–H103": 1.58, "Ga10–C98": 2.18, "N102–Ga10": 3.38}, "angles_deg": {"N102–H103–C98": 158, "Ga10–C98–H103": 73}, "imaginary_wavenumber_per_cm": 785, "bonded_neighbours_Å": {"Ga10": "N12 1.85, N24 1.93, N7 2.00, C98 2.18", "C98": "H99 1.09, H101 1.09, H100 1.11, H103 1.27, Ga10 2.18", "N102": "H104 1.02, H105 1.02, Ga14 1.94", "H103": "C98 1.27"}, "bader_charges_e": {"Ga10": 1.65, "C98": -0.47, "N102": -1.21, "H103": 0.35}, "gap_eV": {"r²SCAN+rVV10": 2.6, "HSE06-D3(BJ)": 3.43}, "dipole_e_Å": 0.5, "other_bonds_since_the_reactants": "Ga14–N102 formed"}, {"state": "intermediate 1", "is": "a minimum", "energy_eV": -0.18, "lengths_Å": {"H103–C98": 1.11, "N102–H103": 2.15, "Ga10–C98": 2.48, "N102–Ga10": 3.73}, "other_bonds_since_the_reactants": "Ga14–N102 formed"}, {"state": "the path's end", "is": "no minimum, but the point to which the atoms were dragged", "energy_eV": 0.07, "lengths_Å": {"H103–C98": 1.09, "N102–H103": 2.74, "Ga10–C98": 4.13, "N102–Ga10": 3.56}, "other_bonds_since_the_reactants": "Ga14–N102 formed"}, {"state": "the surface after the step", "is": "a minimum", "lengths_Å": {"N102–Ga10": 3.48}, "stiff_vibrations_per_cm": [1549, 3470, 3489, 3582], "bonded_neighbours_Å": {"Ga10": "N12 1.81, N24 1.88, N7 1.95", "N102": "H105 1.01, H104 1.01, Ga14 1.88"}, "bader_charges_e": {"Ga10": 1.58, "N102": -1.26}, "gap_eV": {"r²SCAN+rVV10": 2.09, "HSE06-D3(BJ)": 2.98}, "band_edges_from_the_vacuum_eV": {"r²SCAN+rVV10": {"highest_filled": -5.1, "lowest_empty": -3.01}, "HSE06-D3(BJ)": {"highest_filled": -5.61, "lowest_empty": -2.63}}, "dipole_e_Å": 0.23, "other_bonds_since_the_reactants": "Ga14–N102 formed"}, {"state": "the leaving gas", "is": "a molecule of CH₄", "lengths_Å": {"H103–C98": 1.09}, "bonded_neighbours_Å": {"C98": "H101 1.09, H103 1.09, H99 1.09, H100 1.09", "H103": "C98 1.09"}, "bader_charges_e": {"C98": 0.02, "H103": -0.01}, "homo_lumo_gap_eV": {"r²SCAN+rVV10": 9.73, "HSE06-D3(BJ)": 10.18}}]}, "structures": {"about": "Positions in Å of the reacting groups and the atoms that hold them, with the vacuum along +z. The slab is periodic in its plane, so two bonded atoms may be printed a cell apart. The minima and saddles are r²SCAN+rVV10's.", "the path's start": "N7 4.58 4.54 13.61; Ga10 6.49 5.22 13.81; N12 6.45 7.13 13.66; Ga14 10.17 7.87 13.62; N24 7.30 4.56 12.12; C98 7.09 4.54 15.56; H99 7.00 5.32 16.32; H100 6.48 3.68 15.86; H101 8.13 4.20 15.52; N102 9.06 7.10 15.12; H103 9.24 6.09 15.14; H104 8.06 7.24 14.88; H105 9.25 7.50 16.04", "the saddle": "N7 4.65 4.55 13.64; Ga10 6.49 5.34 13.64; N12 6.39 7.19 13.63; Ga14 10.07 7.79 13.74; N24 7.32 4.56 12.09; C98 7.47 4.70 15.48; H99 6.82 4.99 16.31; H100 7.09 3.77 15.03; H101 8.43 4.34 15.86; N102 9.00 7.01 15.16; H103 8.08 5.74 15.08; H104 8.34 7.71 15.48; H105 9.61 6.81 15.95", "the surface after the step": "N7 4.63 4.53 13.64; Ga10 6.38 5.39 13.47; N12 6.35 7.19 13.63; Ga14 10.07 7.79 13.81; N24 7.32 4.55 12.09; N102 9.03 6.92 15.12; H104 8.47 7.56 15.68; H105 9.59 6.37 15.76"}, "notes_on_the_results": {"doubts": ["This path's product lies 0.8 eV above the lowest that was found in r²SCAN+rVV10, so the rise to it is this path's alone, and the step's may be far lower.", "In its lowest product the fragment is on a neighbouring Ga atom, and the group's own site is bare, so the reaction energy includes any difference between those sites."]}, "run_times": ["relaxations with the learned potential PET-MAD and D3(BJ) (101 atoms): 32 s on 8 vCPUs (Intel Xeon).", "search for the step's paths with the learned potential PET-MAD and D3(BJ), 2 runs (105 atoms): 779 to 1,433 s each on 16 vCPUs (AMD EPYC, Intel Xeon).", "r²SCAN+rVV10 relaxation in our DFT code, with the learned potential PET-MAD choosing the steps, 8 runs (100 to 105 atoms): 43 to 78 s each on 16 vCPUs (AMD EPYC, Intel Xeon).", "r²SCAN+rVV10 single point in our DFT code, with a search for lower electronic states, 12 runs (100 to 105 atoms): 75 to 384 s each on 16 vCPUs (AMD EPYC, AMD EPYC 9755, Intel Xeon).", "r²SCAN+rVV10 relaxation of a molecule in our DFT code, with the learned potential PET-MAD choosing the steps, 2 runs (4 to 5 atoms): 12 to 28 s each on 8 vCPUs (AMD EPYC, AMD EPYC 9755).", "r²SCAN+rVV10 single point of a molecule in our DFT code, with a search for lower electronic states, 2 runs (4 to 5 atoms): 13 to 38 s each on 8 vCPUs (AMD EPYC, AMD EPYC 9755).", "r²SCAN+rVV10 search for saddles and their ends in our DFT code, with the learned potential PET-MAD choosing the steps (105 atoms): 2,742 s on 16 vCPUs (AMD EPYC).", "search for the lowest product with the learned potential PET-MAD and D3(BJ), 2 runs (105 atoms): 294 to 328 s each on 16 vCPUs (AMD EPYC).", "rev-vdW-DF2 single point in our DFT code, with a search for lower electronic states, 3 runs (100 to 101 atoms): 66 to 71 s each on 16 vCPUs (AMD EPYC).", "RPBE single point in our DFT code, with a search for lower electronic states, 3 runs (100 to 101 atoms): 51 to 63 s each on 16 vCPUs (AMD EPYC).", "HSE06-D3(BJ) single point in our DFT code, with a search for lower electronic states, 2 runs (100 atoms): 21 to 22 s each on one H100.", "ωB97M-V single point in our DFT code, with a search for lower electronic states, 2 runs (100 atoms): 41 to 46 s each on one H100.", "rev-vdW-DF2 single point of a molecule in our DFT code, with a search for lower electronic states, 2 runs (4 to 5 atoms): 10 to 21 s each on 8 vCPUs (AMD EPYC, AMD EPYC 9755).", "RPBE single point of a molecule in our DFT code, with a search for lower electronic states, 2 runs (4 to 5 atoms): 6 to 11 s each on 8 vCPUs (AMD EPYC, AMD EPYC 9755).", "HSE06-D3(BJ) single point of a molecule in our DFT code, with a search for lower electronic states, 2 runs (4 to 5 atoms): 11 to 23 s each on 8 vCPUs (AMD EPYC, AMD EPYC 9755).", "ωB97M-V single point of a molecule in our DFT code, with a search for lower electronic states, 2 runs (4 to 5 atoms): 32 to 68 s each on 8 vCPUs (AMD EPYC, AMD EPYC 9755).", "HSE06-D3(BJ) single point in our DFT code, with a search for lower electronic states (101 atoms): 1,142 s on 16 vCPUs (Intel Xeon).", "ωB97M-V single point in our DFT code, with a search for lower electronic states (101 atoms): 3,217 s on 16 vCPUs (Intel Xeon).", "rev-vdW-DF2 single points on 3 structures in our DFT code, with a search for lower electronic states (105 atoms): 421 s on 16 vCPUs (Intel Xeon).", "RPBE single points on 3 structures in our DFT code, with a search for lower electronic states (105 atoms): 384 s on 16 vCPUs (AMD EPYC 9755).", "HSE06-D3(BJ) single points on 3 structures in our DFT code, with a search for lower electronic states (105 atoms): 3,557 s on 16 vCPUs (AMD EPYC 9755).", "ωB97M-V single points on 3 structures in our DFT code, with a search for lower electronic states (105 atoms): 5,029 s on 16 vCPUs (AMD EPYC).", "r²SCAN+rVV10 force constants by finite differences in our DFT code, 4 runs (100 to 105 atoms): 702 to 2,370 s each on 16 vCPUs (AMD EPYC, Intel Xeon).", "r²SCAN+rVV10 force constants by finite differences in our DFT code, 2 runs (4 to 5 atoms): 40 to 156 s each on 8 vCPUs (AMD EPYC, AMD EPYC 9755)."]}